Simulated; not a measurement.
{"material": "amorphous SiO₂/largely crystalline HfO₂ with an oxide layer of 75% Rb and 25% Mg", "family": "dipole layers between amorphous silica and largely crystalline hafnia", "design": {"dopant": "Rb", "codopant": "Mg", "share": 25}, "added_cations_1e14_per_cm2": {"Mg": 1.81, "Rb": 5.44}, "method": "Learned potentials made this structure. NEP89 quenched the two films, and PET-MAD relaxed them, and then, with every mass set to 25 u, melted the middle of the stack at 5000 K, held it at 3200 K for 4.5 ps, cooled it to 1400 K in 9 ps and then to 100 K, and relaxed it. r²SCAN at 500 eV (PAW, Γ point, dipole correction) then relaxed it for up to 12 steps, towards 0.12 eV/Å. Atoms tagged 0 stayed where the potentials put them, and those tagged 2 moved as one body. The undoped stacks' and crystalline oxides' values were calculated beforehand in the DFT code, with the same PAW files. A threshold shift is the vacuum step of a blank, which is the same stack with a layer of HfO₂, less this stack's.", "check_against_measurements": "This method missed its check: for six elements, differences between mean shifts were 0.32 V off, where 0.25 was allowed and predicting no change gives 0.44. That supports a large change's direction, and not its size. The other quantities are unchecked. No measured shift was compared for Rb.", "limits": "There is no silicon channel, gate metal or fixed charge, and the layer was put at the interface by hand. The potentials have no explicit long-range electrostatics. PET-MAD's energies favour large dipoles more than r²SCAN's do, so it probably exaggerates differences between layers. The slab's free faces can set its gap. The melt's height is fixed by an assumed volume for each oxide, which the added thickness mostly repeats.", "note": "This is one small glass. Its step scatters from glass to glass by 0.6 to 1.2 V, depending on the layer, so only the mean of many is a prediction. A state's shares are as the DFT code divides it among the atoms, and another division would give other shares.", "zero_of_the_shifts": "The blank only adds HfO₂ to HfO₂, which should shift nothing, yet its vacuum step lies 0.26 ± 0.05 V from that of the stack with no layer, for an unknown cause. So the zero of these shifts is unsure by about that much, and those from the blank were mostly more negative than the measured ones.", "threshold_shift_of_all_cells_V": {"mean": -1.719, "standard_error": 0.12, "cells": 122, "mean_from_the_stack_with_no_layer": -1.463}, "r2SCAN": {"vacuum_step_hafnia_less_silica_eV": 0.1, "slab_gap_eV": 3.675, "highest_filled_state_shares": {"O": 0.95, "Si": 0.0, "Hf": 0.05, "Rb": 0.0, "Mg": 0.0}, "lowest_empty_state_shares": {"O": 0.61, "Si": 0.12, "Hf": 0.06, "Rb": 0.2, "Mg": 0.01}, "threshold_shift_V": -1.671, "largest_force_left_eV_per_angstrom": 0.075, "dopants": {"Mg": {"effective_coordination_number": 4.43, "oxygen_bond_angstrom": 2.002, "share_of_its_oxygens_on_Si": 0.5, "share_of_its_oxygens_on_Hf": 0.6}, "Rb": {"effective_coordination_number": 5.39, "oxygen_bond_angstrom": 2.952, "share_of_its_oxygens_on_Si": 0.64, "share_of_its_oxygens_on_Hf": 0.44}}, "Si_O_Si_bridges": 44, "oxygens_on_one_Si": 8, "O_O_bonds": 0}, "structure_from_the_learned_potentials": {"cell_angstrom": [10.5, 10.5, 29.0], "elements": "O Si Si O O Si Si O O Si O O O O O O Si Si O O O O O Si O O O O O Si O O Si Si Si O O O O O Si O Si O O Si O Si O O O O O O Si Si Si O Si O Si O O O O O Si Si Si O O O O O O O Hf O O Hf Hf O Hf O Hf O O Hf O O O Hf O O Hf O Hf O O Hf O O O O Hf O O O Hf Hf O O O Hf O Hf O Hf O O O Hf O Hf O Hf O O O Hf O O Hf O O Hf O Hf O O O Hf O O O O Rb Rb Rb Rb O Rb O Mg Mg Rb O", "tags": "0111011010010010000011001111000001011000110100110100011000110100110110001221211212112121121222211112112222122112222121112112211212111221221121221111111111111", "positions_angstrom": [[3.617, 1.126, 7.309], [0.23, 0.769, 11.486], [7.85, 0.689, 11.765], [7.911, 0.781, 10.136], [2.63, 7.328, 5.482], [5.707, 5.871, 12.16], [3.1, 1.215, 11.41], [6.095, 4.151, 5.719], [6.933, 6.954, 12.647], [1.507, 3.139, 6.105], [9.418, 0.23, 5.936], [10.454, 7.183, 10.736], [2.141, 4.634, 5.866], [0.182, 6.115, 5.928], [6.027, 2.918, 10.117], [10.441, 2.784, 5.772], [6.279, 2.517, 5.909], [1.749, 6.162, 6.258], [7.219, 9.412, 6.787], [8.988, 1.961, 7.859], [3.506, 10.262, 11.809], [9.347, 1.062, 12.33], [2.459, 2.173, 5.208], [8.832, 9.543, 6.888], [5.948, 4.268, 12.477], [5.406, 8.354, 11.118], [7.983, 7.784, 10.393], [2.097, 8.337, 9.931], [9.32, 8.074, 6.492], [2.61, 7.685, 8.578], [4.846, 8.746, 6.249], [6.202, 2.205, 7.508], [6.778, 5.261, 6.709], [7.008, 8.237, 11.599], [9.443, 6.507, 6.864], [10.43, 1.32, 9.964], [6.747, 1.739, 12.325], [1.699, 2.822, 7.7], [9.465, 6.393, 8.495], [7.808, 2.2, 5.457], [1.082, 8.221, 11.208], [5.696, 5.95, 10.507], [3.26, 8.761, 6.025], [1.812, 7.678, 12.492], [5.09, 1.649, 5.192], [9.194, 1.832, 6.234], [2.894, 1.618, 9.804], [4.009, 10.058, 15.442], [9.324, 9.931, 8.387], [8.797, 5.206, 10.829], [3.969, 6.852, 8.891], [2.619, 8.9, 7.503], [6.53, 4.688, 8.209], [0.392, 9.68, 11.443], [5.712, 2.843, 11.697], [3.077, 2.262, 8.336], [6.088, 8.315, 7.155], [6.265, 6.781, 6.665], [9.077, 6.554, 10.103], [1.548, 1.577, 12.003], [3.602, 1.123, 5.678], [4.152, 2.399, 11.954], [8.343, 5.433, 6.365], [1.749, 6.509, 7.866], [7.466, 9.658, 12.229], [3.424, 8.77, 14.573], [5.746, 3.326, 8.586], [9.14, 0.885, 9.074], [5.237, 7.332, 9.795], [5.972, 8.356, 8.788], [3.092, 10.142, 5.175], [4.138, 3.494, 8.436], [3.241, 9.528, 16.852], [0.325, 7.938, 21.801], [0.374, 9.689, 23.756], [9.738, 9.586, 19.17], [1.74, 9.687, 22.281], [0.951, 6.197, 15.445], [4.011, 1.409, 18.846], [6.988, 2.68, 22.3], [0.319, 7.944, 19.642], [5.577, 0.935, 21.811], [5.571, 4.569, 19.636], [0.444, 2.86, 15.475], [9.58, 4.431, 23.392], [1.471, 7.797, 17.966], [8.432, 9.685, 23.822], [8.104, 5.85, 18.016], [8.819, 5.814, 16.151], [8.1, 4.43, 22.013], [6.558, 4.622, 17.939], [6.988, 6.181, 22.299], [3.175, 9.685, 23.816], [8.434, 6.185, 23.821], [1.739, 2.686, 22.279], [7.069, 9.765, 20.266], [2.878, 10.222, 18.689], [9.383, 4.142, 17.978], [1.391, 4.495, 17.923], [6.992, 9.682, 22.295], [1.766, 9.493, 20.145], [3.342, 6.602, 16.613], [5.618, 2.681, 23.772], [5.573, 4.43, 21.813], [1.738, 6.187, 22.281], [2.854, 7.938, 21.997], [7.052, 7.632, 17.978], [8.103, 7.932, 22.008], [9.578, 7.933, 23.391], [0.07, 4.162, 19.694], [6.911, 6.115, 20.183], [5.574, 7.926, 21.813], [8.433, 2.68, 23.825], [9.58, 0.934, 23.39], [5.619, 6.179, 23.772], [1.939, 7.906, 15.934], [0.323, 4.436, 21.8], [2.836, 6.007, 18.437], [1.663, 1.19, 17.734], [7.402, 0.972, 18.473], [0.376, 2.686, 23.757], [1.317, 1.029, 15.829], [6.368, 2.733, 20.197], [4.321, 4.434, 23.394], [5.618, 9.683, 23.762], [0.021, 4.625, 16.39], [9.61, 6.339, 19.338], [2.857, 0.935, 21.995], [1.58, 2.938, 20.186], [4.322, 7.934, 23.394], [1.608, 6.204, 20.135], [4.686, 9.51, 19.309], [8.839, 0.698, 19.842], [2.853, 4.439, 21.998], [0.374, 6.185, 23.758], [5.76, 0.861, 19.644], [0.328, 0.94, 21.8], [4.323, 0.933, 23.392], [9.438, 2.53, 19.972], [4.505, 6.593, 19.395], [8.105, 0.933, 22.005], [5.98, 7.934, 19.612], [3.176, 2.686, 23.808], [3.176, 6.188, 23.813], [3.149, 0.95, 15.101], [5.564, 10.223, 15.533], [6.357, 2.412, 16.153], [5.74, 7.116, 15.489], [9.6, 6.431, 13.398], [8.285, 9.576, 16.48], [3.86, 4.238, 18.696], [0.676, 4.172, 9.974], [0.69, 9.668, 15.633], [3.628, 8.41, 12.632], [2.593, 2.792, 18.591], [2.762, 4.512, 13.842], [4.412, 6.431, 12.876]]}, "structure_after_r2SCAN": {"cell_angstrom": [10.5, 10.5, 29.0], "elements": "O Si Si O O Si Si O O Si O O O O O O Si Si O O O O O Si O O O O O Si O O Si Si Si O O O O O Si O Si O O Si O Si O O O O O O Si Si Si O Si O Si O O O O O Si Si Si O O O O O O O Hf O O Hf Hf O Hf O Hf O O Hf O O O Hf O O Hf O Hf O O Hf O O O O Hf O O O Hf Hf O O O Hf O Hf O Hf O O O Hf O Hf O Hf O O O Hf O O Hf O O Hf O Hf O O O Hf O O O O Rb Rb Rb Rb O Rb O Mg Mg Rb O", "tags": "0111011010010010000011001111000001011000110100110100011000110100110110001221211212112121121222211112112222122112222121112112211212111221221121221111111111111", "positions_angstrom": [[3.617, 1.126, 7.309], [0.239, 0.756, 11.477], [7.866, 0.67, 11.757], [7.919, 0.775, 10.13], [2.63, 7.328, 5.482], [5.744, 5.849, 12.15], [3.118, 1.206, 11.397], [6.095, 4.151, 5.719], [6.991, 6.915, 12.625], [1.507, 3.139, 6.105], [9.418, 0.23, 5.936], [10.497, 7.15, 10.771], [2.141, 4.634, 5.866], [0.182, 6.115, 5.928], [6.042, 2.908, 10.107], [10.441, 2.784, 5.772], [6.279, 2.517, 5.909], [1.749, 6.162, 6.258], [7.219, 9.412, 6.787], [8.988, 1.961, 7.859], [3.538, 10.248, 11.748], [9.358, 1.059, 12.324], [2.459, 2.173, 5.208], [8.832, 9.543, 6.888], [5.984, 4.244, 12.463], [5.45, 8.334, 11.119], [8.023, 7.761, 10.38], [2.092, 8.332, 9.923], [9.32, 8.074, 6.492], [2.61, 7.685, 8.578], [4.846, 8.746, 6.249], [6.202, 2.205, 7.508], [6.778, 5.261, 6.709], [7.055, 8.206, 11.593], [9.443, 6.507, 6.864], [10.441, 1.318, 9.958], [6.756, 1.712, 12.31], [1.699, 2.822, 7.7], [9.465, 6.393, 8.495], [7.808, 2.2, 5.457], [1.108, 8.229, 11.222], [5.713, 5.936, 10.492], [3.26, 8.761, 6.025], [1.868, 7.762, 12.513], [5.09, 1.649, 5.192], [9.194, 1.832, 6.234], [2.89, 1.624, 9.798], [4.384, 10.073, 15.424], [9.324, 9.931, 8.387], [8.846, 5.172, 10.816], [3.969, 6.852, 8.891], [2.619, 8.9, 7.503], [6.53, 4.688, 8.209], [0.365, 9.668, 11.411], [5.728, 2.821, 11.688], [3.077, 2.262, 8.336], [6.088, 8.315, 7.155], [6.265, 6.781, 6.665], [9.124, 6.534, 10.115], [1.566, 1.542, 11.996], [3.602, 1.123, 5.678], [4.169, 2.389, 11.938], [8.343, 5.433, 6.365], [1.749, 6.509, 7.866], [7.508, 9.633, 12.213], [3.773, 8.794, 14.555], [5.746, 3.326, 8.586], [9.148, 0.886, 9.075], [5.247, 7.323, 9.796], [5.972, 8.356, 8.788], [3.092, 10.142, 5.175], [4.138, 3.494, 8.436], [3.672, 9.524, 16.848], [0.797, 7.929, 21.817], [0.846, 9.68, 23.772], [10.223, 9.582, 19.201], [2.212, 9.678, 22.297], [1.332, 6.193, 15.451], [4.486, 1.403, 18.859], [7.461, 2.672, 22.316], [0.8, 7.931, 19.67], [6.049, 0.927, 21.827], [6.011, 4.563, 19.648], [0.822, 2.838, 15.533], [10.052, 4.423, 23.408], [1.906, 7.768, 17.962], [8.904, 9.676, 23.837], [8.533, 5.857, 18.085], [9.217, 5.819, 16.198], [8.572, 4.422, 22.029], [7.001, 4.608, 17.961], [7.46, 6.173, 22.315], [3.647, 9.677, 23.831], [8.906, 6.176, 23.837], [2.211, 2.678, 22.294], [7.532, 9.748, 20.281], [3.353, 10.22, 18.695], [9.81, 4.148, 18.026], [1.832, 4.499, 17.914], [7.464, 9.674, 22.311], [2.262, 9.468, 20.15], [3.765, 6.575, 16.58], [6.09, 2.672, 23.788], [6.045, 4.421, 21.829], [2.21, 6.179, 22.297], [3.327, 7.929, 22.013], [7.486, 7.637, 17.997], [8.575, 7.924, 22.024], [10.051, 7.925, 23.407], [0.542, 4.153, 19.723], [7.374, 6.1, 20.185], [6.046, 7.918, 21.828], [8.905, 2.672, 23.841], [10.053, 0.925, 23.406], [6.091, 6.17, 23.788], [2.337, 7.876, 15.95], [0.795, 4.427, 21.816], [3.291, 5.998, 18.438], [2.119, 1.184, 17.762], [7.886, 0.957, 18.495], [0.848, 2.678, 23.773], [1.704, 1.013, 15.881], [6.825, 2.727, 20.202], [4.794, 4.426, 23.409], [6.09, 9.674, 23.778], [0.418, 4.622, 16.431], [10.071, 6.346, 19.375], [3.329, 0.926, 22.011], [2.059, 2.95, 20.194], [4.794, 7.925, 23.409], [2.084, 6.2, 20.142], [5.152, 9.503, 19.304], [9.319, 0.686, 19.883], [3.325, 4.43, 22.013], [0.847, 6.176, 23.774], [6.23, 0.856, 19.665], [0.8, 0.932, 21.815], [4.795, 0.925, 23.408], [9.921, 2.515, 19.997], [4.961, 6.583, 19.394], [8.578, 0.924, 22.021], [6.425, 7.934, 19.639], [3.648, 2.677, 23.824], [3.648, 6.179, 23.828], [3.518, 0.966, 15.1], [5.945, 10.232, 15.487], [6.953, 2.384, 16.264], [6.146, 7.226, 15.526], [9.803, 6.373, 13.472], [8.745, 9.547, 16.535], [4.316, 4.233, 18.665], [0.769, 4.144, 10.145], [1.083, 9.665, 15.683], [3.708, 8.418, 12.63], [3.064, 2.779, 18.602], [3.374, 4.38, 14.371], [4.448, 6.402, 12.859]]}, "run_times": ["melt and quench of 2 cells with the learned potential PET-MAD, 64 runs (157 atoms): 2,213 to 6,063 s each on 4 vCPUs (AMD EPYC, Intel Xeon).", "r²SCAN relaxation, 122 runs (157 atoms): 121 to 1,077 s each on 16 vCPUs (AMD EPYC, Intel Xeon).", "HSE06 single point, 4 runs (157 atoms): 434 to 821 s each on 16 vCPUs (AMD EPYC, Intel Xeon)."]}